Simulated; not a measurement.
{"subject": "Segregation of W in place of Al to the Σ9 (221)[1-10] symmetric tilt boundary of RuAl (CsCl type)", "series": ["Guests in place of Al at the Σ9 (221)[1-10] symmetric tilt boundary of RuAl (CsCl type), in which the guest changes", "W in place of Al at the grain boundaries of RuAl (CsCl type), in which the boundary changes"], "method": "Plane-wave PAW r²SCAN, at a cutoff of 450 eV, with no spin–orbit coupling, zero-point energy or entropy. The periodic cell has 144 sites and one guest for every 0.80 nm² of the boundary, 8.9 Å from its images. Its size is fixed, and its second boundary, whose atoms are held, is 12.2 Å away. The learned potential PET-MAD proposed forms at the boundary from 36 starts. r²SCAN relaxed 4 of those forms, mostly the likeliest to be lowest. The perfect crystal, in a cell of 128 sites, was searched likewise. Throughout, the perfect crystal included, the guest replaces one Al atom. It may prefer another sort of site, which isn't compared here. A guest beside a vacancy wasn't tried, and a large one may lie lower there. Relaxations ran to 0.015 eV/Å, looser than the program's default, on 5 k-points with a Gaussian smearing of 0.25 eV. Each energy is a single point on 30 k-points, at a smearing of 0.15 eV, with a search for lower electronic states, extrapolated to no smearing. In those the program solves a few k-points and interpolates to the rest, which isn't its default, and the search's trials take a coarser mesh. The other cells' meshes are about as dense. The other methods are such single points on r²SCAN's lowest structures, scaled to their own volume of RuAl: PBEsol (360 eV, lengths × 0.9975) and RPBE (360 eV, lengths × 1.0131). Neighbours are an element's atoms up to 1.25 times as far as its nearest. A segregation energy is a form's energy less that of the guest's lowest form in the perfect crystal, so a negative one means that the boundary binds it. Whether the guest would dissolve or precipitate isn't tested.", "known_errors": "In our tests on 6 cases in conducting compounds, twice the area moved the lowest segregation energy by 0.03 eV on average (3% of the mean size, and at most 0.05 eV), and the change in the work of separation by 0.02 eV on average (2% of the mean size, and at most 0.03 eV). Harder searches on other potentials found a form over 0.05 eV lower, in the bulk or at the boundary, in 1 of 20 random cases, and on the faces in 1 of 20. The wider cells were of NiAl, RuAl and TiN, the searches were in those, ZrN and TaN, and neither had a silicide or an antisite.", "lab_check": "Too few measurements could be compared to pass or fail our segregation energies in conducting compounds. Against the only one, a loosely measured free energy in NiAl, r²SCAN bound the guest too strongly, by 438% of the measured size.", "clean_boundary": {"method": "r²SCAN", "crystal": "CsCl type", "sigma": 9, "disorientation_deg": 38.94, "energy_J_m2": 1.582, "excess_volume_A": 0.28, "work_of_separation_J_m2": 3.98, "roomiest_hole_radius_A": 2.03, "roomiest_hole_radius_in_the_bulk_A": 1.67, "repeat_in_coincidence_cells": 1, "found_by": "A search of 1,009 trials on interatomic potentials, ranked by the learned PET-MAD, varied the grains' slide, the boundary's number of atoms and its repeat, at the crystal's composition. r²SCAN relaxed the lowest candidates, and this is the lowest of those that ended soundly, or the simplest that ties with it. Another form lies within 3% of its energy."}, "in_the_perfect_crystal": [{"form": "in place of Al", "r²SCAN": {"site_without_the_guest": {"neighbours": "8 Ru at a mean 2.58 Å and 6 Al at a mean 2.98 Å", "Voronoi_volume_A3": 13.3}, "guest_to_neighbours_A": {"Ru": [2.59, 2.59, 2.59, 2.59, 2.59, 2.59, 2.59, 2.59], "Al": [3.0, 3.0, 3.0, 3.0, 3.0, 3.0]}, "guest_Voronoi_volume_A3": 13.5, "largest_move_of_the_host_A": 0.03, "guest_Bader_charge_e": 0.91}}], "at_the_boundary": [{"form": "in place of Al, 1.7 Å from the plane", "such_places_per_nm2": 7.49, "r²SCAN": {"site_without_the_guest": {"neighbours": "7 Ru at a mean 2.60 Å and 7 Al at a mean 3.00 Å", "Voronoi_volume_A3": 14.1}, "guest_to_neighbours_A": {"Ru": [2.49, 2.54, 2.61, 2.61, 2.65, 2.65, 2.73], "Al": [2.83, 2.83, 2.95, 2.98, 2.98, 3.16, 3.36]}, "guest_Voronoi_volume_A3": 14.3, "largest_move_of_the_host_A": 0.15, "guest_Bader_charge_e": 0.8, "segregation_energy_eV": 0.39}}, {"form": "in place of Al, 2.6 Å from the plane", "such_places_per_nm2": 7.49, "r²SCAN": {"site_without_the_guest": {"neighbours": "8 Ru at a mean 2.57 Å and 6 Al at a mean 3.13 Å", "Voronoi_volume_A3": 13.3}, "guest_to_neighbours_A": {"Ru": [2.52, 2.55, 2.55, 2.56, 2.57, 2.59, 2.59, 2.76], "Al": [2.95, 2.99, 3.0, 3.03, 3.39, 3.4]}, "guest_Voronoi_volume_A3": 13.6, "largest_move_of_the_host_A": 0.1, "guest_Bader_charge_e": 0.89, "segregation_energy_eV": 0.4}}, {"form": "in place of Al, on the plane (the tightest site)", "such_places_per_nm2": 3.75, "r²SCAN": {"site_without_the_guest": {"neighbours": "6 Ru at a mean 2.48 Å and 5 Al at a mean 2.78 Å", "Voronoi_volume_A3": 12.7}, "guest_to_neighbours_A": {"Ru": [2.41, 2.41, 2.48, 2.48, 2.56, 2.56], "Al": [2.8, 2.8, 2.8, 2.8, 2.99]}, "guest_Voronoi_volume_A3": 13.1, "largest_move_of_the_host_A": 0.07, "guest_Bader_charge_e": 0.3, "segregation_energy_eV": 0.58}}, {"form": "in place of Al, on the plane (the roomiest site)", "such_places_per_nm2": 3.75, "r²SCAN": {"site_without_the_guest": {"neighbours": "10 Ru at a mean 2.82 Å and 7 Al at a mean 3.35 Å", "Voronoi_volume_A3": 16.3}, "guest_off_that_site_A": 0.35, "guest_to_neighbours_A": {"Ru": [2.55, 2.55, 2.62, 2.63, 2.74, 2.78, 2.87, 2.87], "Al": [3.03, 3.09, 3.24, 3.24, 3.44, 3.78, 3.78]}, "guest_Voronoi_volume_A3": 16.0, "largest_move_of_the_host_A": 0.07, "guest_Bader_charge_e": 0.87, "segregation_energy_eV": 0.61}}], "lowest_form": {"segregation_energy_eV": {"r²SCAN": 0.39, "PBEsol": 0.33, "RPBE": 0.32}, "agreement": "The methods agree on the sign. In r²SCAN, PBEsol and RPBE the guest prefers the bulk. They span 0.07 eV, or 18% of the largest."}, "cohesion": {"method": "The cell is parted at the weakest cut that was found for the clean boundary (others may be as weak) by 13 Å of vacuum, with a dipole correction, and relaxed. The change in the work of separation is the guest's energy on the faces less that in its lowest form at the boundary (Rice and Wang's measure), so a positive one strengthens it and a negative one embrittles it. This is ideal brittle parting, with no plasticity, and it matters only as far as the guest gathers there. r²SCAN relaxed 4 of the potential's forms on the faces.", "lab_check": "Too few measurements could be compared to pass or fail our changes to cohesion in conducting compounds. r²SCAN had the right sign for 0 of 2 guests that mechanical tests find to strengthen NiAl's boundaries, or for 2 of 2 with the guest left where the cut finds it. No other compound was checked.", "doubts": ["Some of these results are doubtful; see the notes after them."], "with_the_guest_in_its_lowest_form_on_or_just_under_either_face": {"form": "in place of Al, 2.8 Å beneath the outermost plane of a face that ends in Al and Ru", "r²SCAN": {"site_without_the_guest": {"neighbours": "8 Ru at a mean 2.58 Å and 6 Al at a mean 2.96 Å", "Voronoi_volume_A3": 13.2}, "guest_to_neighbours_A": {"Ru": [2.57, 2.58, 2.58, 2.58, 2.59, 2.59, 2.6, 2.65], "Al": [2.98, 2.98, 2.99, 2.99, 3.01, 3.01]}, "guest_Voronoi_volume_A3": 13.4, "largest_move_of_the_host_A": 0.09, "guest_Bader_charge_e": 0.94, "change_in_work_function_eV": -0.02, "segregation_energy_eV": 0.13}, "change_in_work_of_separation_eV_per_guest": {"r²SCAN": -0.26, "PBEsol": -0.28, "RPBE": -0.23}, "at_this_coverage": {"r²SCAN": {"J_m2": -0.05, "percent_of_the_clean_work": -1.3}}, "agreement": "The methods agree on the sign. In r²SCAN, PBEsol and RPBE it lowers the work of separation of the boundary. They span 0.05 eV, or 18% of the largest."}, "with_the_guest_left_where_that_cut_finds_it": "That cut misses the guest, which stays 1.7 Å under a face.", "notes_on_the_results": {"doubts": ["In r²SCAN, PBEsol and RPBE, on the faces, the cell without the guest is magnetic, and the guest can change its moments.", "So its faces are metastable, and the value of a guest that disturbs them is unsure by up to about 0.4 eV."]}}, "structure": {"about": "The lowest form at the boundary, relaxed in r²SCAN, in Å, from the guest outwards. The boundary is normal to z.", "cell": [[6.328, 6.328, 0.0], [-6.328, 6.328, 0.0], [0.0, 0.0, 24.43]], "atoms": "W 0.00 0.00 0.00; Ru 0.00 -2.07 -1.38; Ru 0.00 0.75 -2.43; Ru -2.12 -1.45 0.48; Ru 2.12 -1.45 0.48; Ru -2.12 1.51 -0.50; Ru 2.12 1.51 -0.50; Ru 0.00 2.16 1.67; Al 2.14 0.70 1.71; Al -2.14 0.70 1.71; Al 0.00 2.80 -0.95; Al -2.14 -0.63 -1.97; Al 2.14 -0.63 -1.97; Al 0.00 -2.68 1.67; Al 0.00 0.16 3.36; Ru 2.11 -1.45 3.00; Ru -2.11 -1.45 3.00; Al 0.00 -1.36 -3.90; Al -2.10 -3.50 -0.96; Al 2.10 -3.50 -0.96; Al -4.24 0.14 0.03; Al 4.24 0.14 0.03; Al -2.11 2.22 -2.96; Al 2.11 2.22 -2.96; Al -2.09 3.60 1.81; Al 2.09 3.60 1.81; Ru 2.11 1.53 3.89; Ru -2.11 1.53 3.89; Ru 0.00 -4.79 -0.50; Ru -2.10 -2.74 -3.41; Ru 2.10 -2.74 -3.41; Ru 4.24 -2.04 -1.26; Ru -4.24 -2.04 -1.26; Ru -2.10 0.08 -4.40; Ru 2.10 0.08 -4.40; Ru 0.00 4.87 0.44; Ru 2.11 -4.10 1.69; Ru -2.11 -4.10 1.69; Ru 0.00 3.58 -3.40; Ru -4.21 0.78 -2.46; Ru 4.21 0.78 -2.46; Ru 0.00 -2.01 4.64; Al 0.00 -4.16 -3.00; Al 0.00 2.82 4.34; Al 0.00 1.53 -4.99; Al 4.22 0.16 3.38; Al -4.22 0.16 3.38; Ru 0.00 4.90 2.96; Al 2.11 -0.57 5.40; Al -2.11 -0.57 5.40; Al 0.00 -5.61 1.69; Al -4.22 -1.36 -3.86; Al 4.22 -1.36 -3.86; Ru 0.00 0.80 5.86; Al 2.11 -3.53 4.36; Al -2.11 -3.53 4.36; Al 0.00 5.74 -1.99; Ru 0.00 -4.80 3.89; Ru 0.00 -0.61 -6.37; Ru 0.00 -3.43 -5.45; Ru 2.11 2.90 -5.43; Ru -2.11 2.90 -5.43; Al -2.11 -2.05 -5.88; Al 2.11 -2.05 -5.88; Ru 4.21 -2.01 4.66; Ru -4.21 -2.01 4.66; Al -4.22 1.52 -4.97; Al 4.22 1.52 -4.97; Al 2.11 2.24 6.35; Al -2.11 2.24 6.35; Al -2.11 0.76 -6.83; Al 2.11 0.76 -6.84; Al 0.00 4.27 -5.89; Ru 4.22 0.79 5.87; Ru -4.22 0.79 5.87; Al 0.00 -1.34 7.25; Al 0.00 -4.09 6.35; Ru 2.11 -2.72 6.80; Ru -2.11 -2.72 6.80; Ru 4.22 -0.61 -6.36; Ru -4.22 -0.61 -6.36; Ru 0.00 -6.27 -4.43; Ru 0.00 3.61 6.79; Al 0.00 5.75 5.38; Ru 0.00 2.20 -7.59; Ru 2.11 0.10 7.81; Ru -2.11 0.10 7.81; Al 0.00 -2.62 -7.88; Al 0.00 1.54 8.36; Al 4.22 -1.35 7.26; Al -4.22 -1.35 7.26; Ru 2.11 -1.34 -8.34; Ru -2.11 -1.34 -8.34; Al 0.00 -5.56 -6.85; Al 0.00 0.03 -8.85; Ru -2.11 -4.13 -7.58; Ru 2.11 -4.13 -7.58; Al -2.11 3.71 -7.87; Al 2.11 3.71 -7.87; Ru 0.00 -3.41 8.82; Al 4.22 1.55 8.36; Al -4.22 1.55 8.37; Ru 2.11 2.91 8.83; Ru -2.11 2.91 8.83; Ru 2.11 1.63 -9.25; Ru -2.11 1.63 -9.25; Ru 0.00 4.99 -8.34; Al 2.11 -2.04 9.27; Al -2.11 -2.04 9.27; Ru 0.00 -0.60 9.75; Al 4.22 0.03 -8.85; Al -4.22 0.03 -8.85; Ru 0.00 -6.23 7.81; Al 0.00 4.29 9.27; Ru 0.00 -4.69 -9.25; Al 2.11 0.78 10.23; Al -2.11 0.78 10.23; Ru 4.22 -0.60 9.75; Ru -4.22 -0.60 9.75; Ru 0.00 -2.03 -10.52; Al 2.11 -0.52 -10.52; Al -2.11 -0.52 -10.52; Al 0.00 2.90 -10.52; Ru 0.00 2.21 10.98; Al 2.11 -3.42 -10.52; Al -2.11 -3.42 -10.52; Ru 4.22 -2.03 -10.52; Ru -4.22 -2.03 -10.52; Al 0.00 -2.61 11.26; Al 0.00 -5.55 10.23; Ru 2.11 -4.12 10.98; Ru -2.11 -4.12 10.98; Ru 2.11 -1.33 11.72; Ru -2.11 -1.33 11.72; Al 0.00 5.81 -10.52; Al 2.11 3.71 11.26; Al -2.11 3.71 11.26; Ru 2.11 1.63 -11.78; Ru -2.11 1.63 -11.78; Al 0.00 0.03 -12.19; Ru 0.00 -4.69 -11.78; Ru 0.00 5.00 11.72; Al 4.22 0.03 -12.19; Al -4.22 0.03 -12.19"}, "run_times": ["relaxations with the learned potential PET-MAD, which propose the guest's sites, 3 runs (128 to 144 atoms): 54 to 181 s each on 16 vCPUs (AMD EPYC).", "r²SCAN relaxation, 8 runs (128 to 144 atoms): 93 to 1,114 s each on 8 vCPUs (AMD EPYC, Intel Xeon).", "r²SCAN single point, with a search for lower electronic states, in the DFT code, 5 runs (128 to 144 atoms): 162 to 625 s each on 16 vCPUs (AMD EPYC).", "r²SCAN single point, with a search for lower electronic states, in the DFT code, 3 runs (128 to 144 atoms): 40 to 94 s each on one H200.", "PBEsol stresses of the perfect crystal, for its lattice, in the DFT code (2 atoms): 5 s on 16 vCPUs (AMD EPYC).", "PBEsol single point, with a search for lower electronic states, in the DFT code, 3 runs (128 to 144 atoms): 17 to 43 s each on one H200.", "RPBE stresses of the perfect crystal, for its lattice, in the DFT code (2 atoms): 5 s on 16 vCPUs (AMD EPYC).", "RPBE single point, with a search for lower electronic states, in the DFT code, 4 runs (128 to 144 atoms): 21 to 61 s each on one H100.", "PBEsol single point, with a search for lower electronic states, in the DFT code, 2 runs (144 atoms): 212 to 277 s each on 16 vCPUs (AMD EPYC).", "RPBE single point, with a search for lower electronic states, in the DFT code, 2 runs (144 atoms): 226 to 305 s each on 16 vCPUs (AMD EPYC).", "r²SCAN relaxation, 5 runs (144 atoms): 383 to 1,487 s each on 16 vCPUs (AMD EPYC, AMD EPYC 9755, Intel Xeon 6975P-C).", "r²SCAN relaxation (144 atoms): 20 s on one H100.", "r²SCAN single point, with a search for lower electronic states, in the DFT code, 3 runs (144 atoms): 96 to 124 s each on one H100.", "PBEsol single point, with a search for lower electronic states, in the DFT code, 2 runs (144 atoms): 49 to 58 s each on one H100.", "RPBE single point, with a search for lower electronic states, in the DFT code (144 atoms): 45 s on one H200."]}